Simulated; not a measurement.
{"formula": "Tb3Cu3Sb4", "space_group": "I-43d", "property": "dielectric response", "method": {"name": "r²SCAN perturbation theory, at 0 K", "program": "our DFT code", "known_error": "In our tests against measurements, in r²SCAN, electronic permittivities over 5, in transition metals' compounds, were typically 16% too high (12 crystals), and static ones from 20 to 40 were 16% off (20, mostly measured at room temperature), but no tested crystal had 4f in the core without being an oxide."}, "notes": ["In our tests on crystals that have gaps under 1.5 eV and no Pb or Bi, the electronic permittivity was up to 40% off.", "Our six compounds of Cu had electronic permittivities 15 to 38% too high.", "The indices and the reflectance, at normal incidence, hold well below the gap and above the vibrations, and the polarisability is by Clausius and Mossotti's relation.", "Tensors have x along a and y in the plane of a and b, and a Born tensor is that of the atom at its site's listed position, with a row for each direction of the field.", "The listed frequencies are harmonic, at Γ and transverse, with each degenerate set given once. Stability away from Γ wasn't calculated.", "The static permittivity is for a cell that keeps its shape, so it leaves out any part from a piezoelectric strain.", "The values leave out spin–orbit coupling.", "The remaining notes are on the crystal's structure and ground state.", "Tb is calculated as trivalent, with its 4f electrons held in the core, so their moment and levels are left out. Its PAW file is pslibrary's, regenerated with an added f projector that was set by agreement with VASP.", "With spin–orbit coupling a gap in r²SCAN is usually too narrow, so it needn't be nearer the real one than the gap without.", "The ground state's values with spin–orbit coupling are our DFT code's without it, plus the changes that VASP finds in r²SCAN, since our DFT code can't add it with our PAW files that hold 4f electrons in the core."], "caution": "Some of these results are doubtful; see the notes after them.", "structure": {"cell": {"a": 9.564}, "sites": [["Tb", "12a", 0.375, 0, 0.25], ["Cu", "12b", 0.875, 0, 0.25], ["Sb", "16c", 0.0787, 0.0787, 0.0787]], "relaxed_in": "r²SCAN", "starting_structure": "a calculated one from the Materials Project"}, "values": {"static_permittivity": 30.3, "electronic_permittivity": 22.9, "ionic_permittivity": 7.43, "refractive_index": 4.79, "principal_refractive_indices": [4.786, 4.786, 4.786], "birefringence": 0.0, "reflectance_below_the_gap": 0.428, "electronic_polarisability_Å3_per_formula_unit": 45.9, "static_permittivity_tensor": [[30.3, 0, 0], [0, 30.3, 0], [0, 0, 30.3]], "electronic_permittivity_tensor": [[22.9, 0, 0], [0, 22.9, 0], [0, 0, 22.9]], "born_charges_e": [{"site": "Tb", "mean": 3.51, "tensor": [[4.28, 0, 0], [0, 3.13, 0.05], [0, -0.05, 3.13]]}, {"site": "Cu", "mean": -0.7, "tensor": [[-0.37, 0, 0], [0, -0.87, -0.02], [0, 0.02, -0.87]]}, {"site": "Sb", "mean": -2.11, "tensor": [[-2.11, -0.47, 0.12], [0.12, -2.11, -0.47], [-0.47, 0.12, -2.11]]}], "infrared_active_frequencies_cm-1": [72, 96, 105, 108, 126, 164, 176, 201], "permittivity_that_each_adds": [2.36, 0.0, 0.21, 0.07, 4.61, 0.04, 0.08, 0.06], "other_optical_frequencies_cm-1": [65, 68, 85, 93, 103, 103, 104, 127, 132, 144, 150, 165, 176, 181, 205], "highest_polar_longitudinal_frequency_cm-1": 201}, "ground_state": {"method": "r²SCAN", "program": "our DFT code", "energy_above_hull_meV_per_atom": 0, "magnetic_order_without_4f_moments": "none"}, "notes_on_the_results": {"notes": ["The k-mesh may be coarse for the vibrations. It wasn't refined further, since a small error in their forces would change the static permittivity by under 4%.", "The least direct gap is only 0.46 eV in r²SCAN, whose gaps are usually too narrow, so the electronic permittivity and the figures that grow with it may be too large. In our tests r²SCAN's ε∞ was 7% above measurement in GaAs, but 29% in Cu₂O, whose band edge has d states.", "Of the 7.43 that the ions add to the mean permittivity, 4.61 comes from the vibration at 126 cm⁻¹ (kinetic energy 54% Tb and 37% Sb) and 2.36 from that at 72 cm⁻¹ (77% Tb and 15% Cu). The polar vibrations' mean frequency, weighted by what each adds and taken over inverse squares, is 98 cm⁻¹.", "The lowest optical vibration's kinetic energy is 79% Tb and 16% Sb, and the highest one's 67% Cu and 33% Sb.", "The remaining notes are on the crystal's structure and ground state.", "The ground state's band edges weren't searched for again with spin–orbit coupling, so its gap with that may be too wide.", "Without spin–orbit coupling, a narrow gap in r²SCAN of a compound of Sb, Te, Hg or Tl can be too wide as well as too narrow."]}, "run_times": {"this_property": ["Our DFT code, r²SCAN DFPT Γ-point phonons, permittivity and Born charges with their ground state (20 atoms, 5×5×5 k-mesh): 63 min on 16 vCPUs (Intel Xeon)."]}}